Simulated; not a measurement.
{"formula": "Li3PtRh3O8", "space_group": "R-3m", "property": "effective masses", "method": {"name": "r²SCAN without spin–orbit coupling or phonons, as the bare bands' conductivity masses, averaged over each edge's carriers at 300 K", "program": "The DFT code and BoltzTraP2 26.3.1"}, "notes": ["A carrier's mass is the harmonic mean over directions.", "The distance to the next band is the least at one k-point, among the states within 0.1 eV of the edge.", "Spin–orbit coupling on its heavy atoms can change the masses markedly.", "Coordinates of k are in the reciprocal axes of the conventional cell.", "The remaining notes are on the crystal's structure and ground state.", "In our tests on compounds of Rh, Ir, Pd, Pt or Au with oxygen or a halogen, the gap in r²SCAN was typically 30 to 50% narrower than HSE06's, which may itself be too wide."], "caution": "Some of these results are doubtful; see the notes after them.", "structure": {"cell": {"a": 6.108, "c": 14.207}, "sites": [["Li", "9d", 0.5, 0, 0.5], ["Pt", "3a", 0, 0, 0], ["Rh", "9e", 0.5, 0, 0], ["O", "6c", 0, 0, 0.2575], ["O", "18h", 0.1635, 0.8365, 0.0736]], "relaxed_in": "r²SCAN", "starting_structure": "a calculated one from the Alexandria database"}, "values": {"electron_mass_mₑ": 1.2, "electron_masses_by_direction_mₑ": {"in the ab plane": 1.1, "along c": 1.5}, "electron_density_of_states_mass_mₑ": 3.8, "effective_density_of_conduction_states_at_300_K_per_cm3": 1.9e+20, "conduction_bottom_at": "near k = (0, 0.44, 0.99)", "distance_to_the_next_conduction_band_eV": 0.0, "hole_mass_mₑ": 5.3, "hole_masses_by_direction_mₑ": {"in the ab plane": 4.7, "along c": 7.5}, "hole_density_of_states_mass_mₑ": 10, "effective_density_of_valence_states_at_300_K_per_cm3": 8.2e+20, "valence_top_at": "near k = (0, 0.44, 0.99)", "distance_to_the_next_valence_band_eV": 0.13}, "ground_state": {"method": "r²SCAN", "program": "dft", "energy_above_hull_meV_per_atom": 42, "magnetic_order": "none"}, "notes_on_the_results": {"notes": ["The gap of these bands, 1.79 eV, is well under HSE06's with spin–orbit coupling, 3.33, but HSE06 can overstate the gaps of such compounds, so either may be the nearer."], "on_the_method": {"known_error": "We have no test on bands as narrow as its holes', whose masses depend strongly on the functional, and whose real carriers often hop as small polarons."}}, "run_times": {"this_property": ["r²SCAN single point with band energies, 2 runs (15 atoms, 4×4×4 k-mesh): 7 s (bands at 1 k-point) and 16 s (bands at 44 k-points) on 4 vCPUs (Intel Xeon).", "r²SCAN single point with band energies, 5 runs (15 atoms, 4×4×4 k-mesh): from 5 s (bands at 190 k-points) to 18 s (bands at 320 k-points) on 16 vCPUs (Intel Xeon), summing to 57 s.", "BoltzTraP2, band interpolation and Boltzmann transport (15 atoms, 7 bands, 702 irreducible k-points): 37 s on 4 vCPUs (AMD EPYC).", "Together these used 19 vCPU-minutes."]}}